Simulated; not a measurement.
{"formula": "CaPd2Al3", "space_group": "P6/mmm", "property": "electric field gradients and quadrupole couplings", "method": {"name": "r²SCAN", "program": "dft", "known_error": "In our tests on 74 crystals, 83 quadrupole couplings of various elements lay typically 10% from the measured ones, and within 25% four times in five, though small ones can be far off."}, "notes": ["The gradients are for atoms at rest. Vzz is the tensor's principal value of largest size. A coupling is the size of eQVzz/h, for the isotope's tabulated quadrupole moment Q (Stone, IAEA, INDC(NDS)-0833, 2021).", "The remaining notes are on the crystal's structure and ground state.", "A crystal with this formula and space group has been made, but this one began from another, predicted structure, and needn't have the same arrangement of atoms."], "caution": "Some of these results are doubtful; see the notes after them.", "structure": {"cell": {"a": 5.457, "c": 4.165}, "sites": [["Ca", "1a", 0, 0, 0], ["Pd", "2c", "1/3", "2/3", 0], ["Al", "3g", 0.5, 0, 0.5]], "relaxed_in": "r²SCAN", "starting_structure": "a calculated one from the Alexandria database"}, "values": {"sites": {"Ca": {"Vzz_1e21_V_per_m2": 2.56, "asymmetry": 0.0, "isotope": "43Ca", "quadrupole_coupling_size_MHz": 2.52, "highest_NQR_line_MHz": 0.54}, "Pd": {"Vzz_1e21_V_per_m2": null}, "Al": {"Vzz_1e21_V_per_m2": -2.27, "asymmetry": 0.98, "isotope": "27Al", "quadrupole_coupling_size_MHz": 8.05, "highest_NQR_line_MHz": 2.13}}}, "ground_state": {"method": "r²SCAN", "program": "dft", "energy_above_hull_meV_per_atom": 49, "magnetic_order": "none"}, "notes_on_the_results": {"notes": ["In 10²¹ V/m², Vzz comes out as −0.21 (asymmetry 0.00) at Pd. That isn't given as a value, since it changes much with the k-points.", "By Löwdin's projections, Al's p orbital along the axis of Vzz holds 0.91 electrons, and the two across it 0.74 each on average. These counts move charge from anions to cations, so they compare only between sites with like neighbours, and to about 0.03 electron. In our tests an imbalance of under 0.2 electron followed the gradient poorly.", "At Ca, a coarser mesh of k-points may change the gradient by up to a quarter, or by 0.04 × 10²¹ V/m² where it is small.", "Where the asymmetry is near 1, Vzz's sign and axis say little.", "The remaining notes are on the crystal's structure and ground state.", "The crystal lies 49 meV per atom above another structure of this formula, a measured one (COD 1552428) in space group P6/mmm too but with its atoms arranged differently."]}, "run_times": {"this_property": ["r²SCAN single point with electric field gradients, 2 runs (6 atoms): 15 s (2,160 k-points) and 34 s (4,500 k-points) on 4 vCPUs (Intel Xeon).", "r²SCAN single point (6 atoms, 972 k-points): 12 s on 4 vCPUs (Intel Xeon).", "Together these used 4.1 vCPU-minutes."]}}